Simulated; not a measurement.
{"formula": "SiC", "space_group": "P6_3mc", "property": "point defect", "of": {"defect": "P on Si's site", "site": ["Si", "2a", 0, 0, 0]}, "method": {"name": "r²SCAN supercell at one k-point, searched from several starting structures in PBEsol, corrected for its size, and set against HSE06's band edges, with the energies of the states that are stable or nearly so from a larger supercell of 184 atoms", "program": "VASP 6.6.1, with our DFT code for the band edges and the permittivity, and pydefect 0.10.1 for the correction", "known_error": "Twenty donors' levels were 0.15 eV from measured ones on average, but the seven deeper than 0.1 eV were 0.4 off and the worst 1.4; formation energies were 0.5 eV off for Schottky and Frenkel pairs, nearly all in halides, and a like calculation of neutral oxygen vacancies was 0.8 eV off; those tests had no larger supercell."}, "notes": ["A DX centre isn't ruled out, since the search has missed that deep state of charge −1 in other such donors. Only the nearest neighbours are listed, so longer bonds may be left out. An element's sites are numbered in the order in which the structure lists them. HSE06 often makes so wide a gap too narrow, by a few tenths of an eV or, in the widest, by over 2 eV, so levels may lie further from one edge or both than is given, and one just inside the true gap may be missed. The edges' error also passes into the formation energies of charged states, and of those with a shallow or localised carrier.", "The remaining notes are on the crystal's structure and ground state.", "A crystal with this formula and space group has been made, but this one began from another, predicted structure, and needn't have the same arrangement of atoms.", "The gap in r²SCAN is typically 20 to 30% too narrow, by our tests."], "caution": "The crystal's structure or ground state is in some doubt; see the notes after the results.", "values": {"host_band_gap_eV": 3.14, "stable_charges": [1, 0], "further_charges_may_be_stable": true, "transition_levels": [{"charges": "+1/0", "above_valence_band_eV": 3.09, "below_conduction_band_eV": 0.05, "kind": "shallow donor"}], "formation_energy_with_fermi_level_at_valence_band_top_eV": {"+1": -1.39, "0": 1.71}, "formation_energy_with_fermi_level_in_mid_gap_eV": 0.19, "growth_for_these_energies": {"favours_the_defect": "most", "chemical_potentials_from_elements_at_0_K_eV": {"P": 0.0, "Si": -0.6}, "in_equilibrium_with": ["elemental C", "elemental P"]}}, "measured": ["Measured on SiC (4H, P63mc): defect level below the conduction band 120 meV (for P, donor, cubic Si site).", "Measured on SiC (4H, P63mc): defect level below the conduction band 93 meV, or 0.093 eV (for P, 300 K, donor, cubic site).", "Measured on SiC (4H, P63mc): defect level below the conduction band 60 meV (for P, donor, hexagonal Si site).", "Measured on SiC (4H, P63mc): defect level below the conduction band 120 meV, or 0.12 eV (for P, donor, cubic site).", "Measured on SiC (4H, P63mc): defect level below the conduction band 0.093 eV (for P, donor)."], "structure": {"cell": {"a": 3.078, "c": 10.076}, "sites": [["Si", "2a", 0, 0, 0], ["Si", "2b", "1/3", "2/3", 0.2501], ["C", "2a", 0, 0, 0.1874], ["C", "2b", "1/3", "2/3", 0.4381]], "relaxed_in": "r²SCAN", "starting_structure": "a calculated one from the Alexandria database"}, "ground_state": {"method": "r²SCAN", "program": "our DFT code", "energy_above_hull_meV_per_atom": 0, "magnetic_order": "none"}, "notes_on_the_results": {"notes": ["Charges from +1 to −1 were calculated, in a supercell of 96 atoms whose images lie 10.1 Å apart. There, at one mean-value k-point, away from Γ, VASP relaxed 16 defect structures with PBEsol, and then, with r²SCAN, the best at each charge that the defect held. A relaxation stops, often at its first step in the second functional, once it is predicted to gain under 4 meV more in the first or 8 meV in the second, and that gain is counted. One that runs out of steps may have up to 50 meV left. The size correction (after Kumagai and Oba) uses a static permittivity of 9.8 to 10.4 by axis. Each of two sites of Si had its own search through the charges. The numbers here are for the site Si1, on which the defect costs least in r²SCAN, to within 0.05 eV, at a charge of +1.", "Aligned by the mean electrostatic potential, HSE06's valence-band top lies 0.49 eV below r²SCAN's, and its conduction-band bottom 0.04 eV above r²SCAN's, whose gap is 2.61 eV with the supercell's settings. Unless it is said below, a deep level stays put while those edges move, so its depth changes by that edge's shift.", "With r²SCAN, VASP also relaxed the states that are stable or nearly so in a larger supercell, of 184 atoms whose images lie 13.0 Å apart, and corrected them likewise. That changed their energies by −0.01 eV at +1. The results include those changes, while the structures and any other state's energy are the first cell's. Counting from the valence-band top, the first cell alone gave (+1/0) shallow, about 0.049 eV from the conduction-band bottom by a hydrogen-like model.", "The level (+1/0) is shallow: no deeper state of its electron was found by a search that began in PBEsol, and a hydrogen-like model with a calculated band mass of 0.35 free-electron masses binds it by roughly 0.049 eV.", "At a charge of +1, it has 4 C at 1.82 Å, where Si had 4 C at 1.88 Å.", "The levels on the other site are only for information, and are from r²SCAN's energies in the first supercell, counted from HSE06's valence-band top. On Si2 it costs 0.05 eV more in mid-gap, and has (+1/0) shallow, about 0.049 eV from the conduction-band bottom by a hydrogen-like model.", "With the Fermi level less than 1.39 eV above the valence-band top its energy is below zero, so it would form until it had pushed the Fermi level back.", "The remaining notes are on the crystal's structure and ground state.", "Another structure of this formula is level with the crystal within the error of its estimate. The estimate rests on a stored DFT result in VASP's r²SCAN, shifted by a fit to the scale of our DFT code's r²SCAN. Only the shift depends on a structure that a learned potential relaxed."]}, "run_times": {"this_property": ["Our DFT code, r²SCAN single point (8 atoms, 192 k-points): 10 s on 4 vCPUs (Intel Xeon).", "Our DFT code, HSE06 single point with band energies (8 atoms, 192 k-points, bands at 2 k-points): 10 s on 16 vCPUs (Intel Xeon).", "Our DFT code, r²SCAN single point with band energies (8 atoms, 300 k-points, bands at 4 k-points): 7 s on 4 vCPUs (Intel Xeon).", "Our DFT code, r²SCAN DFPT Γ-point phonons, permittivity and Born charges with their ground state (8 atoms, 192 k-points, 192-point k-mesh for the density and further k-points of its own for the field's response): 13 s on 16 vCPUs (Intel Xeon).", "pydefect, finite-size charge corrections, 15 runs: 2 to 4 s each on 4 vCPUs (AMD EPYC), summing to 34 s.", "Its runs, timed or not, include those on the perfect crystal, and any on an element, but not those behind its hull of competing phases."]}}